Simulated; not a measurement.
{"material": "amorphous B₁O₀.₆N₀.₆ on monolayer WS₂", "family": "amorphous insulators on monolayer channels", "design": {"channel": "WS2", "host": "B", "guest": null, "share": 0.3, "nitrogen": 0.5}, "what": "one periodic stack of amorphous B₁O₀.₆N₀.₆ and monolayer WS₂, with two interfaces", "formula": "W12B74H8N46O46S24", "method": "A stack is periodic, with one perfect trigonal prismatic sheet of 12 formula units between the two faces of a film of the insulator. The film was melted and quenched alone by the learned potential PET-MAD, with every mass set to 25 u, and four hydrogens on each face, which extra anions balance (two H₂O in an oxide). Restraints kept it within 21 Å, the anions apart, and each hydrogen on an anion near its face. That potential, with D3's dispersion, laid the sheet on the film and set the stack's height. Then r²SCAN+rVV10 relaxed its atoms for up to about eight steps at Γ, and r²SCAN at one other k-point lined up the sheet and the film's middle by the potentials at their atoms. The insulator's edges are medians over 6 cells of the glass alone, which PET-MAD quenched and r²SCAN relaxed. They are from PBE0 with 1/ε∞ of exact exchange, in one snapshot of PET-MAD's zero-point and 300 K vibrations. The sheet is cut from the 2H crystal, as r²SCAN+rVV10 relaxes that. Its edges are the free sheet's in HSE06, each moved as spin–orbit coupling moves r²SCAN's. The code is our DFT code, but for the crystal, the spin–orbit shifts and the glass's ε∞, which are VASP's.", "check_against_measurements": {"summary": "This method failed its check, against 20 barriers for holes by photoemission on MoS₂ and WS₂ of one or more layers. A change of insulator was 1.31 eV off (root mean square), where 0.5 was allowed and predicting no change gives 1.28. The values were 1.0 eV off, and the worst, one each of TiO₂ and ZnO, 2.5 eV. Three changes of channel on silica were 0.95 eV off, against 0.57. Six conduction edges by internal photoemission were from 0.4 eV too low to 1.4 eV too high. These figures are from before hydrogen was tethered to the anions in the melt. The channel's gap, which the barrier for electrons subtracts, is unchecked, as are the density, the permittivity and the bonds.", "properties": {}}, "caveats": ["The barriers rest on the dipoles of the film's faces, which the potential and the assumed amount of hydrogen set, and the standard errors leave that out. The potential feels no long-range field, and nothing keeps a film unpolarised. So a stack's barriers are for the film's middle, between faces whose own can differ by 2 eV. An insulator that is grown on a sheet may meet it quite differently, and its screening of the sheet's gap isn't included.", "A stack has a gap if r²SCAN gives it over 0.3 eV at its one k-point. The others are averaged in, and the mean is unsound if they are the majority.", "By our own rule, a cell is partly crystallised if its cations' strongest Bragg peak is over half a perfect crystal's. Glassy ones have 0.15 to 0.4 of it, and some lie between.", "The hybrid's gaps of these glasses can miss those of real films by about 2 eV either way. Silica's is 9.9 eV against a measured 8.9 (Afanas'ev and Stesmans, 2000).", "The quick quench leaves defects in some films, such as molecules of water, or silicon with under four anions."], "this_stack": {"electron_barrier_ev": 0.915, "hole_barrier_ev": 3.894, "r2scan_gap_at_one_k_point_ev": 1.491}, "mean_of_all_stacks": {"electron_barrier_ev": 2.355, "hole_barrier_ev": 2.454, "percent_with_a_gap": 62.5}, "partly_crystallised": false, "strongest_bragg_peak_of_the_cations": 0.215, "closest_pair_across_without_hydrogen": {"atoms": "S–O", "angstrom": 3.09}, "hydrogens_on_no_anion": 0, "oxygens_with_two_or_more_hydrogens": 0, "quench_ps": 15.0, "structure_from_learned_potential": {"lattice_angstrom": [[10.97, 0.0, 0.0], [-5.485, 9.5, 0.0], [0.0, 0.0, 27.662]], "sites_fractional": [["W", 0.1571, 0.6554, 0.0535], ["S", 0.8211, 0.3203, 0.999], ["S", 0.8232, 0.3231, 0.1112], ["W", 0.3236, 0.989, 0.0541], ["S", 0.9889, 0.655, 0.9976], ["S", 0.9917, 0.6569, 0.1096], ["W", 0.1562, 0.1558, 0.0542], ["S", 0.8222, 0.8214, 0.9977], ["S", 0.8237, 0.8216, 0.1107], ["W", 0.3222, 0.4882, 0.0543], ["S", 0.989, 0.1552, 0.9978], ["S", 0.9897, 0.1555, 0.1109], ["W", 0.4897, 0.8221, 0.0544], ["S", 0.1558, 0.4877, 0.9973], ["S", 0.156, 0.4896, 0.1106], ["W", 0.489, 0.3218, 0.0545], ["S", 0.1566, 0.9892, 0.9975], ["S", 0.156, 0.9884, 0.1105], ["W", 0.6561, 0.6551, 0.0545], ["S", 0.3228, 0.322, 0.9978], ["S", 0.3224, 0.3223, 0.111], ["W", 0.8229, 0.9885, 0.0545], ["S", 0.4897, 0.6549, 0.9981], ["S", 0.4893, 0.6552, 0.1109], ["W", 0.6557, 0.1545, 0.0551], ["S", 0.3243, 0.8228, 0.9974], ["S", 0.3224, 0.8219, 0.1105], ["W", 0.8228, 0.4885, 0.0546], ["S", 0.4907, 0.1562, 0.998], ["S", 0.489, 0.1556, 0.1112], ["W", 0.9897, 0.8223, 0.0538], ["S", 0.6563, 0.4883, 0.9984], ["S", 0.6561, 0.4891, 0.1108], ["W", 0.9894, 0.3219, 0.0545], ["S", 0.6565, 0.9888, 0.9979], ["S", 0.6562, 0.9878, 0.1114], ["N", 0.7962, 0.7472, 0.4316], ["N", 0.2266, 0.0069, 0.8579], ["B", 0.7797, 0.345, 0.8784], ["O", 0.3023, 0.8177, 0.7157], ["O", 0.124, 0.0444, 0.787], ["O", 0.8635, 0.8605, 0.5131], ["B", 0.4612, 0.7133, 0.3549], ["O", 0.4539, 0.2242, 0.3008], ["B", 0.2338, 0.5023, 0.7091], ["B", 0.2794, 0.4349, 0.3261], ["O", 0.7132, 0.5159, 0.6541], ["O", 0.847, 0.573, 0.2015], ["O", 0.2554, 0.1929, 0.5376], ["B", 0.8122, 0.8838, 0.4165], ["N", 0.6939, 0.5325, 0.4824], ["N", 0.9407, 0.3996, 0.3638], ["B", 0.9107, 0.2967, 0.2266], ["B", 0.0225, 0.3463, 0.3438], ["O", 0.609, 0.726, 0.3532], ["B", 0.4441, 0.0958, 0.3036], ["B", 0.7545, 0.4689, 0.451], ["B", 0.7584, 0.9389, 0.588], ["O", 0.6096, 0.0899, 0.5591], ["N", 0.9168, 0.4336, 0.9001], ["B", 0.2241, 0.8849, 0.8398], ["B", 0.7737, 0.0438, 0.2449], ["N", 0.2975, 0.3105, 0.3211], ["B", 0.8682, 0.8966, 0.233], ["B", 0.7183, 0.2713, 0.653], ["B", 0.6603, 0.8169, 0.8576], ["O", 0.8432, 0.5772, 0.7294], ["B", 0.0332, 0.1674, 0.2362], ["O", 0.2543, 0.2404, 0.839], ["O", 0.827, 0.6355, 0.3218], ["B", 0.0494, 0.764, 0.6483], ["B", 0.1212, 0.1459, 0.5537], ["B", 0.7038, 0.5, 0.533], ["N", 0.7588, 0.9921, 0.5429], ["N", 0.8326, 0.3018, 0.8363], ["O", 0.6404, 0.0789, 0.4576], ["B", 0.198, 0.6496, 0.8451], ["O", 0.9556, 0.9836, 0.7248], ["O", 0.8131, 0.769, 0.2358], ["B", 0.221, 0.7954, 0.756], ["N", 0.402, 0.7062, 0.4081], ["O", 0.2674, 0.8904, 0.792], ["N", 0.9013, 0.034, 0.2334], ["O", 0.2294, 0.9747, 0.415], ["B", 0.2198, 0.8346, 0.577], ["B", 0.3699, 0.7183, 0.5469], ["N", 0.182, 0.757, 0.8679], ["N", 0.217, 0.6984, 0.5461], ["N", 0.5712, 0.479, 0.3197], ["O", 0.3271, 0.6849, 0.8256], ["B", 0.172, 0.9346, 0.3045], ["B", 0.9752, 0.4988, 0.6438], ["B", 0.6435, 0.4582, 0.8887], ["B", 0.7911, 0.9326, 0.5022], ["B", 0.9377, 0.8683, 0.7009], ["O", 0.0355, 0.5038, 0.6001], ["N", 0.2333, 0.7785, 0.3718], ["N", 0.8479, 0.2522, 0.5287], ["B", 0.7877, 0.7174, 0.876], ["O", 0.0541, 0.0219, 0.5797], ["N", 0.7316, 0.3293, 0.4639], ["B", 0.1072, 0.9316, 0.5757], ["B", 0.0135, 0.9515, 0.3589], ["B", 0.2807, 0.7227, 0.4099], ["O", 0.6542, 0.3353, 0.8865], ["O", 0.4891, 0.8556, 0.6645], ["O", 0.6604, 0.1005, 0.7924], ["O", 0.9232, 0.425, 0.2274], ["O", 0.532, 0.8941, 0.7468], ["B", 0.0292, 0.3022, 0.7495], ["B", 0.7773, 0.6083, 0.6927], ["N", 0.6683, 0.9376, 0.2743], ["B", 0.6654, 0.6343, 0.4575], ["N", 0.382, 0.6914, 0.4975], ["B", 0.998, 0.3022, 0.5333], ["N", 0.0761, 0.8018, 0.5989], ["B", 0.8353, 0.4784, 0.2342], ["N", 0.019, 0.6298, 0.6685], ["B", 0.9823, 0.6224, 0.7198], ["O", 0.6273, 0.2561, 0.6176], ["O", 0.0326, 0.2887, 0.2275], ["B", 0.4602, 0.7436, 0.8426], ["N", 0.9043, 0.9726, 0.3782], ["O", 0.1533, 0.4337, 0.3273], ["B", 0.3625, 0.0685, 0.4218], ["O", 0.0643, 0.7984, 0.2916], ["B", 0.6194, 0.1926, 0.448], ["B", 0.1622, 0.8511, 0.3883], ["O", 0.0488, 0.2155, 0.5438], ["B", 0.2533, 0.6946, 0.4932], ["O", 0.1969, 0.699, 0.4513], ["B", 0.5042, 0.5579, 0.8851], ["N", 0.3999, 0.5661, 0.3321], ["N", 0.3124, 0.9602, 0.3076], ["B", 0.5946, 0.9591, 0.7892], ["N", 0.7613, 0.9448, 0.4522], ["N", 0.4506, 0.8317, 0.3267], ["O", 0.6775, 0.1935, 0.6956], ["N", 0.7782, 0.1694, 0.2294], ["B", 0.8934, 0.7981, 0.477], ["B", 0.7364, 0.1137, 0.5422], ["B", 0.7917, 0.3423, 0.5116], ["B", 0.9034, 0.4745, 0.3872], ["N", 0.5019, 0.4383, 0.8903], ["B", 0.538, 0.5888, 0.3343], ["O", 0.4532, 0.7656, 0.5856], ["N", 0.8815, 0.261, 0.751], ["B", 0.9611, 0.7344, 0.3251], ["N", 0.0873, 0.5135, 0.8269], ["O", 0.4625, 0.1906, 0.5554], ["B", 0.4419, 0.3378, 0.3142], ["B", 0.7884, 0.2174, 0.7949], ["N", 0.5655, 0.0831, 0.3006], ["O", 0.9815, 0.2016, 0.3399], ["O", 0.0908, 0.447, 0.526], ["B", 0.055, 0.0803, 0.7555], ["B", 0.8207, 0.2755, 0.7074], ["N", 0.7589, 0.8935, 0.6301], ["B", 0.2057, 0.1042, 0.8284], ["B", 0.9638, 0.423, 0.8529], ["N", 0.1225, 0.0296, 0.3242], ["N", 0.5829, 0.6319, 0.6393], ["O", 0.9908, 0.7652, 0.4654], ["N", 0.8704, 0.3611, 0.6626], ["B", 0.4189, 0.8332, 0.6221], ["N", 0.5833, 0.8717, 0.8294], ["O", 0.7792, 0.1037, 0.389], ["B", 0.711, 0.5136, 0.3034], ["B", 0.9139, 0.7083, 0.418], ["B", 0.4428, 0.8648, 0.7099], ["B", 0.3207, 0.1121, 0.546], ["B", 0.6477, 0.5519, 0.6193], ["B", 0.0967, 0.5431, 0.7753], ["O", 0.0844, 0.2187, 0.7524], ["B", 0.4563, 0.588, 0.6577], ["B", 0.5616, 0.9485, 0.3005], ["B", 0.1875, 0.1749, 0.3014], ["B", 0.7138, 0.7703, 0.6554], ["N", 0.3317, 0.5408, 0.6768], ["N", 0.7692, 0.5933, 0.8871], ["N", 0.0848, 0.6613, 0.7583], ["B", 0.7243, 0.0445, 0.4329], ["O", 0.5456, 0.6348, 0.4591], ["O", 0.0488, 0.8591, 0.683], ["N", 0.794, 0.8382, 0.8621], ["B", 0.8878, 0.0951, 0.3681], ["N", 0.8544, 0.5497, 0.4137], ["O", 0.1525, 0.1734, 0.2535], ["N", 0.0105, 0.8078, 0.3751], ["N", 0.7943, 0.7475, 0.6912], ["N", 0.5181, 0.686, 0.8767], ["N", 0.4898, 0.1644, 0.4283], ["B", 0.1079, 0.5477, 0.5591], ["O", 0.325, 0.8736, 0.6138], ["N", 0.1284, 0.4558, 0.7412], ["B", 0.5641, 0.1765, 0.5781], ["N", 0.2329, 0.963, 0.5485], ["B", 0.3329, 0.8497, 0.3325], ["B", 0.4494, 0.6802, 0.4533], ["O", 0.7832, 0.4359, 0.5428], ["O", 0.6478, 0.5371, 0.5707], ["O", 0.7388, 0.4335, 0.2724], ["H", 0.6591, 0.173, 0.2991], ["H", 0.6715, 0.8487, 0.281], ["H", 0.8112, 0.6351, 0.2107], ["H", 0.6896, 0.1754, 0.231], ["H", 0.0949, 0.7281, 0.8882], ["H", 0.2369, 0.0243, 0.8939], ["H", 0.9428, 0.5173, 0.9215], ["H", 0.3343, 0.2882, 0.8615]]}, "structure_after_r2scan": {"lattice_angstrom": [[10.97, 0.0, 0.0], [-5.485, 9.5, 0.0], [0.0, 0.0, 27.662]], "sites_fractional": [["W", 0.1852, 0.6058, 0.0559], ["S", 0.8499, 0.2707, 0.0004], ["S", 0.8521, 0.2727, 0.1132], ["W", 0.3515, 0.939, 0.0565], ["S", 0.0177, 0.6054, 0.9995], ["S", 0.0197, 0.6065, 0.1126], ["W", 0.185, 0.106, 0.0563], ["S", 0.8509, 0.7722, 0.9992], ["S", 0.8519, 0.7734, 0.1126], ["W", 0.3513, 0.4388, 0.0563], ["S", 0.0183, 0.1061, 0.9994], ["S", 0.0185, 0.1059, 0.113], ["W", 0.5181, 0.7722, 0.0565], ["S", 0.1847, 0.4387, 0.9992], ["S", 0.1851, 0.4396, 0.1129], ["W", 0.518, 0.2723, 0.0564], ["S", 0.1851, 0.9393, 0.9996], ["S", 0.1842, 0.9387, 0.113], ["W", 0.6849, 0.6056, 0.0563], ["S", 0.3516, 0.2722, 0.9995], ["S", 0.3512, 0.2724, 0.1132], ["W", 0.8514, 0.9393, 0.0561], ["S", 0.5181, 0.6056, 0.9998], ["S", 0.5181, 0.6053, 0.1132], ["W", 0.6841, 0.1052, 0.057], ["S", 0.3522, 0.7729, 0.9994], ["S", 0.3511, 0.7719, 0.1131], ["W", 0.8515, 0.4391, 0.0566], ["S", 0.5183, 0.1056, 0.9998], ["S", 0.5174, 0.1056, 0.1135], ["W", 0.0179, 0.7723, 0.0561], ["S", 0.6849, 0.4388, 0.9998], ["S", 0.6843, 0.4387, 0.1132], ["W", 0.0184, 0.2726, 0.0563], ["S", 0.6843, 0.9393, 0.9997], ["S", 0.685, 0.9385, 0.1134], ["N", 0.7849, 0.7626, 0.4315], ["N", 0.1893, 0.979, 0.8628], ["B", 0.7902, 0.3031, 0.8753], ["O", 0.2955, 0.8526, 0.7163], ["O", 0.1142, 0.0417, 0.7899], ["O", 0.846, 0.869, 0.5139], ["B", 0.4525, 0.7346, 0.3559], ["O", 0.4475, 0.2475, 0.3023], ["B", 0.224, 0.5107, 0.7], ["B", 0.2731, 0.4591, 0.326], ["O", 0.7123, 0.5396, 0.6524], ["O", 0.87, 0.6241, 0.2049], ["O", 0.2543, 0.214, 0.5339], ["B", 0.7981, 0.8982, 0.4161], ["N", 0.6812, 0.5459, 0.4814], ["N", 0.9299, 0.4182, 0.3623], ["B", 0.9024, 0.3217, 0.2283], ["B", 0.0158, 0.3671, 0.344], ["O", 0.602, 0.749, 0.3556], ["B", 0.4378, 0.1194, 0.3072], ["B", 0.7433, 0.4844, 0.4498], ["B", 0.7549, 0.9633, 0.5888], ["O", 0.6121, 0.1168, 0.56], ["N", 0.9302, 0.3877, 0.8957], ["B", 0.1949, 0.8617, 0.8442], ["B", 0.7648, 0.0693, 0.2485], ["N", 0.2916, 0.3354, 0.3213], ["B", 0.8534, 0.9202, 0.2362], ["B", 0.7112, 0.2914, 0.654], ["B", 0.6561, 0.7682, 0.849], ["O", 0.8472, 0.6012, 0.7269], ["B", 0.0233, 0.1907, 0.238], ["O", 0.2524, 0.2257, 0.845], ["O", 0.8196, 0.6587, 0.3211], ["B", 0.0503, 0.7851, 0.6473], ["B", 0.1195, 0.1678, 0.5493], ["B", 0.6908, 0.5129, 0.532], ["N", 0.7553, 0.0136, 0.5427], ["N", 0.8364, 0.2623, 0.8306], ["O", 0.6269, 0.0931, 0.4579], ["B", 0.1805, 0.632, 0.8467], ["O", 0.9615, 0.0045, 0.7248], ["O", 0.7908, 0.7917, 0.2389], ["B", 0.2148, 0.8048, 0.7581], ["N", 0.3921, 0.7245, 0.4087], ["O", 0.259, 0.8822, 0.7984], ["N", 0.8909, 0.0589, 0.2359], ["O", 0.2163, 0.9904, 0.4178], ["B", 0.2179, 0.8581, 0.5764], ["B", 0.3672, 0.7414, 0.5474], ["N", 0.1423, 0.7268, 0.8678], ["N", 0.2129, 0.7188, 0.5466], ["N", 0.5644, 0.5031, 0.3195], ["O", 0.3181, 0.6719, 0.8413], ["B", 0.1661, 0.9596, 0.3059], ["B", 0.9684, 0.517, 0.6414], ["B", 0.6617, 0.4245, 0.8854], ["B", 0.7794, 0.9466, 0.5026], ["B", 0.9407, 0.8893, 0.7004], ["O", 0.0188, 0.5166, 0.596], ["N", 0.2225, 0.7967, 0.3731], ["N", 0.8451, 0.2722, 0.5252], ["B", 0.7936, 0.6721, 0.8624], ["O", 0.0522, 0.0454, 0.5764], ["N", 0.722, 0.3454, 0.4621], ["B", 0.1056, 0.9546, 0.5739], ["B", 0.0069, 0.9735, 0.3602], ["B", 0.2706, 0.7408, 0.4107], ["O", 0.6676, 0.2981, 0.8857], ["O", 0.4789, 0.8693, 0.6662], ["O", 0.681, 0.0559, 0.7801], ["O", 0.9163, 0.4503, 0.2254], ["O", 0.4908, 0.8504, 0.7505], ["B", 0.0322, 0.3064, 0.7447], ["B", 0.7807, 0.6325, 0.6907], ["N", 0.6592, 0.9615, 0.2774], ["B", 0.6536, 0.6482, 0.457], ["N", 0.3815, 0.7204, 0.4977], ["B", 0.9952, 0.3239, 0.5295], ["N", 0.0747, 0.826, 0.5978], ["B", 0.8376, 0.5133, 0.2332], ["N", 0.0199, 0.6492, 0.6656], ["B", 0.9843, 0.6386, 0.7174], ["O", 0.6164, 0.2745, 0.6192], ["O", 0.0241, 0.3128, 0.2294], ["B", 0.4546, 0.7126, 0.8471], ["N", 0.8971, 0.9925, 0.3802], ["O", 0.1463, 0.457, 0.328], ["B", 0.3504, 0.0833, 0.4235], ["O", 0.0577, 0.8254, 0.2921], ["B", 0.6088, 0.2081, 0.4473], ["B", 0.151, 0.8684, 0.3899], ["O", 0.0488, 0.2382, 0.5383], ["B", 0.25, 0.7178, 0.4938], ["O", 0.1878, 0.7164, 0.4525], ["B", 0.5114, 0.5213, 0.8842], ["N", 0.394, 0.5902, 0.3319], ["N", 0.3054, 0.984, 0.3109], ["B", 0.5876, 0.918, 0.7871], ["N", 0.7474, 0.9579, 0.4527], ["N", 0.4418, 0.8537, 0.3291], ["O", 0.6738, 0.2112, 0.6958], ["N", 0.7705, 0.1964, 0.2348], ["B", 0.8791, 0.8094, 0.4776], ["B", 0.7351, 0.1361, 0.5414], ["B", 0.7847, 0.3596, 0.5095], ["B", 0.8941, 0.4941, 0.3861], ["N", 0.5236, 0.4106, 0.8916], ["B", 0.5321, 0.6129, 0.335], ["O", 0.4501, 0.7892, 0.586], ["N", 0.8846, 0.2579, 0.7439], ["B", 0.9536, 0.7577, 0.325], ["N", 0.082, 0.5006, 0.8202], ["O", 0.461, 0.2125, 0.5537], ["B", 0.435, 0.3618, 0.3146], ["B", 0.794, 0.1842, 0.7875], ["N", 0.5589, 0.1064, 0.3065], ["O", 0.9778, 0.223, 0.3422], ["O", 0.0875, 0.4696, 0.5234], ["B", 0.0581, 0.0923, 0.7584], ["B", 0.8201, 0.2873, 0.7049], ["N", 0.7532, 0.9217, 0.6317], ["B", 0.1894, 0.088, 0.8333], ["B", 0.9678, 0.3898, 0.8459], ["N", 0.1163, 0.0539, 0.3264], ["N", 0.5835, 0.6581, 0.6379], ["O", 0.9791, 0.7809, 0.4659], ["N", 0.8639, 0.3808, 0.6617], ["B", 0.4147, 0.8552, 0.6231], ["N", 0.5787, 0.8332, 0.8275], ["O", 0.7735, 0.1244, 0.391], ["B", 0.7035, 0.5388, 0.3014], ["B", 0.903, 0.7263, 0.4177], ["B", 0.4254, 0.867, 0.7119], ["B", 0.3197, 0.1338, 0.5439], ["B", 0.6426, 0.5726, 0.6185], ["B", 0.0915, 0.5422, 0.7707], ["O", 0.095, 0.233, 0.7571], ["B", 0.4518, 0.6125, 0.6523], ["B", 0.5541, 0.9719, 0.3041], ["B", 0.1792, 0.1985, 0.3029], ["B", 0.7133, 0.7961, 0.6556], ["N", 0.32, 0.5548, 0.6662], ["N", 0.7895, 0.556, 0.8775], ["N", 0.0854, 0.665, 0.7553], ["B", 0.7137, 0.0607, 0.434], ["O", 0.5345, 0.6501, 0.459], ["O", 0.051, 0.8773, 0.683], ["N", 0.7883, 0.7847, 0.8461], ["B", 0.8819, 0.1156, 0.37], ["N", 0.844, 0.568, 0.413], ["O", 0.1418, 0.1944, 0.2554], ["N", 0.0006, 0.8268, 0.3756], ["N", 0.798, 0.7719, 0.6887], ["N", 0.5189, 0.6456, 0.8732], ["N", 0.4783, 0.1807, 0.4281], ["B", 0.1012, 0.5676, 0.5574], ["O", 0.3237, 0.8988, 0.6134], ["N", 0.1209, 0.4598, 0.7329], ["B", 0.5616, 0.1998, 0.5784], ["N", 0.2319, 0.9852, 0.5468], ["B", 0.3234, 0.8708, 0.3344], ["B", 0.4428, 0.7011, 0.4533], ["O", 0.7726, 0.4505, 0.5411], ["O", 0.6362, 0.5509, 0.5698], ["O", 0.731, 0.4638, 0.2684], ["H", 0.6522, 0.1959, 0.3027], ["H", 0.6584, 0.8694, 0.2817], ["H", 0.8258, 0.6796, 0.2129], ["H", 0.6822, 0.2032, 0.2355], ["H", 0.0412, 0.6851, 0.8798], ["H", 0.187, 0.9884, 0.899], ["H", 0.9562, 0.4726, 0.9167], ["H", 0.3304, 0.2604, 0.8681]]}, "definitions": "The barrier for holes is the channel's valence edge less the insulator's, and that for electrons is the insulator's conduction edge less the channel's. By our own rule, the glass's valence edge passes over one filled level for every 20 anions, which in oxides usually puts it 0.2 to 0.7 eV under the highest, and with nitrogen can put it further. Its conduction edge passes over up to as many empty levels that are spread over fewer than ten atoms.", "run_times": ["r²SCAN and HSE06 on the channel in our DFT code, 2 runs (3 to 12 atoms): 22 to 28 s each on 16 vCPUs (AMD EPYC, Intel Xeon).", "melt, quench and vibrations of the glass with PET-MAD, 6 runs (143 atoms): 3,389 to 4,560 s each on 4 vCPUs (AMD EPYC).", "r²SCAN relaxation of the glass in our DFT code, 6 runs (143 atoms): 222 to 706 s each on 16 vCPUs (AMD EPYC).", "levels of the glass in our DFT code, once with HSE06 and twice with dielectric-dependent PBE0, 6 runs (143 atoms): 237 to 457 s each on 16 vCPUs (AMD EPYC, Intel Xeon).", "melt and quench of the film with PET-MAD, 16 runs (174 atoms): 1,191 to 3,802 s each on 4 vCPUs (AMD EPYC, Intel Xeon).", "relaxation of the sheet on the film with PET-MAD and D3, 16 runs (210 atoms): 469 to 1,260 s each on 4 vCPUs (AMD EPYC).", "r²SCAN+rVV10 relaxation of the stack in our DFT code, 16 runs (210 atoms): 71 to 200 s each on 16 vCPUs (AMD EPYC, Intel Xeon)."]}